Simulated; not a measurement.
{"material": "amorphous Sr₀.₆Be₀.₄O₁ on GaN", "family": "amorphous insulators on GaN and silicon carbide", "design": {"channel": "GaN", "host": "Sr", "guest": "Be", "share": 0.4, "nitrogen": 0}, "what": "one periodic stack of amorphous Sr₀.₆Be₀.₄O₁ and GaN(0001), with two interfaces", "formula": "Be24Ga120Sr36H18N120O69", "method": "Quenched from the melt with the learned potential PET-MAD, and partly relaxed in r²SCAN with the channel's inner planes held. The barriers use this stack's line-up, HSE06 edges for the channel, and dielectric-dependent PBE0 edges for the vibrating glass. The channel is two mirrored halves, whose backs are capped with hydrogen and face each other across a gap.", "check_against_measurements": {"summary": "Barriers for holes were compared with 18 photoemission values from three groups, mostly of simple oxides on GaN. A change of insulator within one group's values was 0.63 eV off, against 1.03 eV for predicting no change, but among the metal oxides alone it was hardly better than predicting no change. Barriers for electrons failed the same check (1.6 eV off, no better than no change), and oxynitrides, the interface's own dipole and the other properties are unchecked.", "properties": {"barrier for holes": {"bar": "missed, with an error in a change of 0.63 eV, where 0.5 was allowed and predicting no change gives 1.03", "least_change_taken_as_resolved": "0.65 eV"}}, "failed": {"barrier for electrons": "an error in a change of 1.63 eV, against a bar of 0.50 and 1.60 for predicting no change"}}, "caveats": ["The hybrid's gaps of these glasses can miss those of real films by about 2 eV either way. Silica's is 9.9 eV against a measured 8.9 (Afanas'ev and Stesmans, 2000), and MgO's barriers on GaN are 2.3 eV for holes and 0.1 for electrons, against a measured 1.2 and 2.8 (Supardan and colleagues, 2019)."], "caution": "Some of these results are doubtful; see the notes after them.", "quench_ps": 13.8, "barriers_ev": {"electrons": 2.231, "holes": 0.126}, "r2scan_gap_at_one_k_point_ev": 1.385, "largest_force_left_ev_angstrom": 0.345, "structure_from_learned_potential": {"lattice_angstrom": [[9.567, 5.524, 0.0], [-9.567, 5.524, 0.0], [0.0, 0.0, 49.116]], "sites_fractional": [["Ga", 0.9977, 0.4954, 0.5737], ["Ga", 0.1627, 0.8343, 0.5745], ["Ga", 0.9925, 0.9946, 0.5721], ["Ga", 0.1678, 0.3303, 0.5698], ["Ga", 0.3311, 0.6625, 0.5722], ["Ga", 0.3374, 0.1692, 0.5602], ["Ga", 0.5031, 0.5033, 0.5685], ["Ga", 0.6727, 0.8356, 0.5743], ["Ga", 0.5027, 0.0002, 0.5635], ["Ga", 0.6617, 0.3251, 0.5744], ["Ga", 0.8262, 0.6554, 0.5701], ["Ga", 0.8338, 0.1632, 0.5706], ["N", 0.1665, 0.6686, 0.5601], ["N", 0.3329, 0.9976, 0.5576], ["N", 0.1643, 0.1602, 0.5576], ["N", 0.3332, 0.4991, 0.557], ["N", 0.5004, 0.8304, 0.5597], ["N", 0.5043, 0.3367, 0.5569], ["N", 0.6666, 0.6705, 0.5575], ["N", 0.8318, 0.997, 0.5572], ["N", 0.6683, 0.1663, 0.5571], ["N", 0.8292, 0.4886, 0.5585], ["N", 0.996, 0.8285, 0.5593], ["N", 0.0017, 0.3312, 0.5583], ["Ga", 0.1659, 0.6663, 0.5197], ["Ga", 0.3313, 0.9962, 0.5164], ["Ga", 0.1625, 0.1656, 0.5171], ["Ga", 0.3331, 0.5001, 0.5178], ["Ga", 0.5007, 0.83, 0.5183], ["Ga", 0.5047, 0.3374, 0.5169], ["Ga", 0.6679, 0.6688, 0.5182], ["Ga", 0.8326, 0.9991, 0.5183], ["Ga", 0.6695, 0.1694, 0.5175], ["Ga", 0.8335, 0.4983, 0.519], ["Ga", 0.9993, 0.8326, 0.5191], ["Ga", 0.9998, 0.3339, 0.5186], ["N", 0.0, 0.5, 0.5053], ["N", 0.1667, 0.8333, 0.5053], ["N", 0.0, 0.0, 0.5053], ["N", 0.1667, 0.3333, 0.5053], ["N", 0.3333, 0.6667, 0.5053], ["N", 0.3333, 0.1667, 0.5053], ["N", 0.5, 0.5, 0.5053], ["N", 0.6667, 0.8333, 0.5053], ["N", 0.5, 0.0, 0.5053], ["N", 0.6667, 0.3333, 0.5053], ["N", 0.8333, 0.6667, 0.5053], ["N", 0.8333, 0.1667, 0.5053], ["Ga", 0.0, 0.5, 0.4655], ["Ga", 0.1667, 0.8333, 0.4655], ["Ga", 0.0, 0.0, 0.4655], ["Ga", 0.1667, 0.3333, 0.4655], ["Ga", 0.3333, 0.6667, 0.4655], ["Ga", 0.3333, 0.1667, 0.4655], ["Ga", 0.5, 0.5, 0.4655], ["Ga", 0.6667, 0.8333, 0.4655], ["Ga", 0.5, 0.0, 0.4655], ["Ga", 0.6667, 0.3333, 0.4655], ["Ga", 0.8333, 0.6667, 0.4655], ["Ga", 0.8333, 0.1667, 0.4655], ["N", 0.1667, 0.6667, 0.4525], ["N", 0.3333, 1.0, 0.4525], ["N", 0.1667, 0.1667, 0.4525], ["N", 0.3333, 0.5, 0.4525], ["N", 0.5, 0.8333, 0.4525], ["N", 0.5, 0.3333, 0.4525], ["N", 0.6667, 0.6667, 0.4525], ["N", 0.8333, 1.0, 0.4525], ["N", 0.6667, 0.1667, 0.4525], ["N", 0.8333, 0.5, 0.4525], ["N", 0.0, 0.8333, 0.4525], ["N", 1.0, 0.3333, 0.4525], ["Ga", 0.1667, 0.6667, 0.4126], ["Ga", 0.3333, 1.0, 0.4126], ["Ga", 0.1667, 0.1667, 0.4126], ["Ga", 0.3333, 0.5, 0.4126], ["Ga", 0.5, 0.8333, 0.4126], ["Ga", 0.5, 0.3333, 0.4126], ["Ga", 0.6667, 0.6667, 0.4126], ["Ga", 0.8333, 1.0, 0.4126], ["Ga", 0.6667, 0.1667, 0.4126], ["Ga", 0.8333, 0.5, 0.4126], ["Ga", 0.0, 0.8333, 0.4126], ["Ga", 1.0, 0.3333, 0.4126], ["N", 0.0, 0.5, 0.3996], ["N", 0.1667, 0.8333, 0.3996], ["N", 0.0, 0.0, 0.3996], ["N", 0.1667, 0.3333, 0.3996], ["N", 0.3333, 0.6667, 0.3996], ["N", 0.3333, 0.1667, 0.3996], ["N", 0.5, 0.5, 0.3996], ["N", 0.6667, 0.8333, 0.3996], ["N", 0.5, 0.0, 0.3996], ["N", 0.6667, 0.3333, 0.3996], ["N", 0.8333, 0.6667, 0.3996], ["N", 0.8333, 0.1667, 0.3996], ["Ga", 0.0, 0.5, 0.3597], ["Ga", 0.1667, 0.8333, 0.3597], ["Ga", 0.0, 0.0, 0.3597], ["Ga", 0.1667, 0.3333, 0.3597], ["Ga", 0.3333, 0.6667, 0.3597], ["Ga", 0.3333, 0.1667, 0.3597], ["Ga", 0.5, 0.5, 0.3597], ["Ga", 0.6667, 0.8333, 0.3597], ["Ga", 0.5, 0.0, 0.3597], ["Ga", 0.6667, 0.3333, 0.3597], ["Ga", 0.8333, 0.6667, 0.3597], ["Ga", 0.8333, 0.1667, 0.3597], ["N", 0.1667, 0.6667, 0.3467], ["N", 0.3333, 1.0, 0.3467], ["N", 0.1667, 0.1667, 0.3467], ["N", 0.3333, 0.5, 0.3467], ["N", 0.5, 0.8333, 0.3467], ["N", 0.5, 0.3333, 0.3467], ["N", 0.6667, 0.6667, 0.3467], ["N", 0.8333, 1.0, 0.3467], ["N", 0.6667, 0.1667, 0.3467], ["N", 0.8333, 0.5, 0.3467], ["N", 0.0, 0.8333, 0.3467], ["N", 1.0, 0.3333, 0.3467], ["H", 0.3333, 1.0, 0.3259], ["H", 0.1667, 0.1667, 0.3259], ["H", 0.3333, 0.5, 0.3259], ["H", 0.5, 0.8333, 0.3259], ["H", 0.6667, 0.6667, 0.3259], ["H", 0.6667, 0.1667, 0.3259], ["H", 0.8333, 0.5, 0.3259], ["H", 0.0, 0.8333, 0.3259], ["H", 1.0, 0.3333, 0.3259], ["Ga", 0.0039, 0.494, 0.9946], ["Ga", 0.1617, 0.8365, 0.9987], ["Ga", 0.9989, 0.996, 0.0035], ["Ga", 0.1701, 0.3217, 0.9982], ["Ga", 0.334, 0.6662, 0.0071], ["Ga", 0.3456, 0.169, 0.0021], ["Ga", 0.5053, 0.5007, 0.9992], ["Ga", 0.672, 0.8285, 0.9997], ["Ga", 0.5059, 0.9972, 0.9994], ["Ga", 0.6721, 0.3404, 0.9998], ["Ga", 0.8337, 0.666, 0.0017], ["Ga", 0.8341, 0.1643, 0.9985], ["N", 0.1656, 0.667, 0.011], ["N", 0.3374, 0.9957, 0.0122], ["N", 0.1726, 0.1619, 0.0137], ["N", 0.3324, 0.4958, 0.0116], ["N", 0.5045, 0.83, 0.0136], ["N", 0.5057, 0.3378, 0.0144], ["N", 0.6659, 0.6648, 0.0144], ["N", 0.8314, 0.9995, 0.014], ["N", 0.669, 0.1693, 0.0121], ["N", 0.843, 0.5011, 0.0122], ["N", 0.9993, 0.8295, 0.0151], ["N", 0.0053, 0.3292, 0.0107], ["Ga", 0.1634, 0.6663, 0.0526], ["Ga", 0.3337, 0.9989, 0.0525], ["Ga", 0.1675, 0.1664, 0.0533], ["Ga", 0.3334, 0.4972, 0.0531], ["Ga", 0.5028, 0.8349, 0.0537], ["Ga", 0.5015, 0.3344, 0.0534], ["Ga", 0.6666, 0.6668, 0.0533], ["Ga", 0.8325, 0.0003, 0.0532], ["Ga", 0.6675, 0.1677, 0.0522], ["Ga", 0.835, 0.4999, 0.0522], ["Ga", 0.9998, 0.8325, 0.0539], ["Ga", 0.0004, 0.3329, 0.0515], ["N", 0.0, 0.5, 0.0659], ["N", 0.1667, 0.8333, 0.0659], ["N", 0.0, 0.0, 0.0659], ["N", 0.1667, 0.3333, 0.0659], ["N", 0.3333, 0.6667, 0.0659], ["N", 0.3333, 0.1667, 0.0659], ["N", 0.5, 0.5, 0.0659], ["N", 0.6667, 0.8333, 0.0659], ["N", 0.5, 0.0, 0.0659], ["N", 0.6667, 0.3333, 0.0659], ["N", 0.8333, 0.6667, 0.0659], ["N", 0.8333, 0.1667, 0.0659], ["Ga", 0.0, 0.5, 0.1058], ["Ga", 0.1667, 0.8333, 0.1058], ["Ga", 0.0, 0.0, 0.1058], ["Ga", 0.1667, 0.3333, 0.1058], ["Ga", 0.3333, 0.6667, 0.1058], ["Ga", 0.3333, 0.1667, 0.1058], ["Ga", 0.5, 0.5, 0.1058], ["Ga", 0.6667, 0.8333, 0.1058], ["Ga", 0.5, 0.0, 0.1058], ["Ga", 0.6667, 0.3333, 0.1058], ["Ga", 0.8333, 0.6667, 0.1058], ["Ga", 0.8333, 0.1667, 0.1058], ["N", 0.1667, 0.6667, 0.1188], ["N", 0.3333, 1.0, 0.1188], ["N", 0.1667, 0.1667, 0.1188], ["N", 0.3333, 0.5, 0.1188], ["N", 0.5, 0.8333, 0.1188], ["N", 0.5, 0.3333, 0.1188], ["N", 0.6667, 0.6667, 0.1188], ["N", 0.8333, 1.0, 0.1188], ["N", 0.6667, 0.1667, 0.1188], ["N", 0.8333, 0.5, 0.1188], ["N", 0.0, 0.8333, 0.1188], ["N", 1.0, 0.3333, 0.1188], ["Ga", 0.1667, 0.6667, 0.1586], ["Ga", 0.3333, 1.0, 0.1586], ["Ga", 0.1667, 0.1667, 0.1586], ["Ga", 0.3333, 0.5, 0.1586], ["Ga", 0.5, 0.8333, 0.1586], ["Ga", 0.5, 0.3333, 0.1586], ["Ga", 0.6667, 0.6667, 0.1586], ["Ga", 0.8333, 1.0, 0.1586], ["Ga", 0.6667, 0.1667, 0.1586], ["Ga", 0.8333, 0.5, 0.1586], ["Ga", 0.0, 0.8333, 0.1586], ["Ga", 1.0, 0.3333, 0.1586], ["N", 0.0, 0.5, 0.1717], ["N", 0.1667, 0.8333, 0.1717], ["N", 0.0, 0.0, 0.1717], ["N", 0.1667, 0.3333, 0.1717], ["N", 0.3333, 0.6667, 0.1717], ["N", 0.3333, 0.1667, 0.1717], ["N", 0.5, 0.5, 0.1717], ["N", 0.6667, 0.8333, 0.1717], ["N", 0.5, 0.0, 0.1717], ["N", 0.6667, 0.3333, 0.1717], ["N", 0.8333, 0.6667, 0.1717], ["N", 0.8333, 0.1667, 0.1717], ["Ga", 0.0, 0.5, 0.2115], ["Ga", 0.1667, 0.8333, 0.2115], ["Ga", 0.0, 0.0, 0.2115], ["Ga", 0.1667, 0.3333, 0.2115], ["Ga", 0.3333, 0.6667, 0.2115], ["Ga", 0.3333, 0.1667, 0.2115], ["Ga", 0.5, 0.5, 0.2115], ["Ga", 0.6667, 0.8333, 0.2115], ["Ga", 0.5, 0.0, 0.2115], ["Ga", 0.6667, 0.3333, 0.2115], ["Ga", 0.8333, 0.6667, 0.2115], ["Ga", 0.8333, 0.1667, 0.2115], ["N", 0.1667, 0.6667, 0.2245], ["N", 0.3333, 1.0, 0.2245], ["N", 0.1667, 0.1667, 0.2245], ["N", 0.3333, 0.5, 0.2245], ["N", 0.5, 0.8333, 0.2245], ["N", 0.5, 0.3333, 0.2245], ["N", 0.6667, 0.6667, 0.2245], ["N", 0.8333, 1.0, 0.2245], ["N", 0.6667, 0.1667, 0.2245], ["N", 0.8333, 0.5, 0.2245], ["N", 0.0, 0.8333, 0.2245], ["N", 1.0, 0.3333, 0.2245], ["H", 0.3333, 1.0, 0.2453], ["H", 0.1667, 0.1667, 0.2453], ["H", 0.3333, 0.5, 0.2453], ["H", 0.5, 0.8333, 0.2453], ["H", 0.6667, 0.6667, 0.2453], ["H", 0.6667, 0.1667, 0.2453], ["H", 0.8333, 0.5, 0.2453], ["H", 0.0, 0.8333, 0.2453], ["H", 1.0, 0.3333, 0.2453], ["Sr", 0.6655, 0.1185, 0.8045], ["O", 0.0408, 0.9685, 0.7369], ["Be", 0.7816, 0.5659, 0.8537], ["O", 0.2979, 0.1929, 0.7292], ["Sr", 0.209, 0.3349, 0.6939], ["Sr", 0.5223, 0.6968, 0.6476], ["O", 0.151, 0.489, 0.6681], ["Sr", 0.0446, 0.5704, 0.7032], ["O", 0.3844, 0.7031, 0.7611], ["Sr", 0.1475, 0.6068, 0.8845], ["O", 0.8059, 0.1315, 0.9607], ["Sr", 0.9193, 0.804, 0.6382], ["O", 0.8488, 0.3552, 0.7902], ["O", 0.9739, 0.9719, 0.9672], ["O", 0.1892, 0.4023, 0.8528], ["Be", 0.2965, 0.4598, 0.877], ["Sr", 0.6193, 0.076, 0.6376], ["O", 0.8557, 0.0538, 0.652], ["O", 0.6997, 0.8601, 0.6113], ["O", 0.8662, 0.0602, 0.7881], ["O", 0.2424, 0.3271, 0.8958], ["O", 0.3913, 0.6065, 0.8887], ["Sr", 0.9909, 0.2718, 0.7582], ["O", 0.5348, 0.2032, 0.9213], ["Be", 0.6739, 0.9822, 0.9592], ["O", 0.7395, 0.9676, 0.8758], ["O", 0.6853, 0.2447, 0.6728], ["O", 0.4017, 0.0234, 0.8048], ["Sr", 0.6879, 0.7305, 0.8947], ["O", 0.9731, 0.6184, 0.7953], ["Be", 0.6389, 0.5518, 0.6204], ["Sr", 0.3626, 0.9262, 0.7582], ["Sr", 0.4251, 0.2491, 0.8842], ["Sr", 0.3396, 0.4995, 0.9348], ["O", 0.3409, 0.6277, 0.609], ["O", 0.5008, 0.3072, 0.824], ["Be", 0.2549, 0.1881, 0.9514], ["O", 0.383, 0.1898, 0.9644], ["O", 0.2158, 0.3395, 0.6064], ["Sr", 0.0764, 0.9345, 0.8832], ["O", 0.6113, 0.0618, 0.7494], ["O", 0.2315, 0.8032, 0.717], ["O", 0.132, 0.5031, 0.7826], ["O", 0.2096, 0.4692, 0.7333], ["Be", 0.9157, 0.9586, 0.7188], ["Sr", 0.1532, 0.8471, 0.8203], ["O", 0.5775, 0.1688, 0.8487], ["O", 0.0121, 0.4832, 0.9577], ["O", 0.9359, 0.5002, 0.7453], ["O", 0.2721, 0.1776, 0.6658], ["O", 0.6666, 0.3746, 0.9628], ["O", 0.6873, 0.5399, 0.9203], ["O", 0.1806, 0.0749, 0.9296], ["Sr", 0.3676, 0.6335, 0.8124], ["O", 0.9896, 0.9078, 0.7971], ["Be", 0.098, 0.2669, 0.8746], ["O", 0.821, 0.1421, 0.607], ["O", 0.1985, 0.2877, 0.9615], ["O", 0.6856, 0.4931, 0.7868], ["O", 0.9542, 0.2431, 0.8915], ["Sr", 0.6482, 0.8719, 0.7676], ["O", 0.1772, 0.8772, 0.6105], ["Sr", 0.9679, 0.6558, 0.934], ["Be", 0.1656, 0.1124, 0.747], ["Sr", 0.8217, 0.9038, 0.8311], ["Sr", 0.0161, 0.4577, 0.8286], ["Sr", 0.0211, 0.3043, 0.6356], ["Sr", 0.5113, 0.3335, 0.683], ["O", 0.7909, 0.4606, 0.8336], ["O", 0.8459, 0.7241, 0.8586], ["Be", 0.7367, 0.4874, 0.8965], ["Sr", 0.178, 0.6804, 0.6381], ["Sr", 0.9973, 0.1437, 0.932], ["O", 0.9886, 0.0203, 0.6089], ["O", 0.5287, 0.9676, 0.9632], ["O", 0.6953, 0.8517, 0.961], ["O", 0.7797, 0.6097, 0.6055], ["O", 0.9306, 0.9025, 0.6843], ["O", 0.2856, 0.0732, 0.849], ["O", 0.5849, 0.8611, 0.8184], ["O", 0.9989, 0.4852, 0.6104], ["O", 0.9404, 0.1153, 0.7054], ["O", 0.8036, 0.6768, 0.9651], ["Be", 0.9928, 0.0352, 0.7839], ["O", 0.455, 0.543, 0.6918], ["Be", 0.9852, 0.5092, 0.7756], ["Sr", 0.3468, 0.9676, 0.9352], ["O", 0.015, 0.1105, 0.86], ["Be", 0.8397, 0.014, 0.62], ["Be", 0.6665, 0.5339, 0.9517], ["O", 0.5143, 0.8782, 0.6708], ["Be", 0.8825, 0.1005, 0.8756], ["O", 0.9161, 0.8589, 0.9244], ["Be", 0.6349, 0.3377, 0.8437], ["Be", 0.5443, 0.4297, 0.803], ["Be", 0.8352, 0.8328, 0.9539], ["Be", 0.3424, 0.4873, 0.609], ["O", 0.6345, 0.4636, 0.7229], ["Sr", 0.6938, 0.335, 0.7507], ["O", 0.8801, 0.496, 0.8956], ["O", 0.6585, 0.5638, 0.6508], ["Sr", 0.176, 0.9709, 0.6977], ["O", 0.1882, 0.8135, 0.9024], ["Sr", 0.4975, 0.9165, 0.8586], ["Sr", 0.7948, 0.2952, 0.926], ["O", 0.4269, 0.4607, 0.7962], ["Sr", 0.6905, 0.0616, 0.7018], ["Sr", 0.4262, 0.4369, 0.747], ["Sr", 0.7157, 0.6656, 0.6976], ["Be", 0.0667, 0.9406, 0.9469], ["Be", 0.2388, 0.5632, 0.7587], ["O", 0.2221, 0.6946, 0.8409], ["Sr", 0.8981, 0.7249, 0.7619], ["Be", 0.9153, 0.03, 0.678], ["O", 0.6057, 0.2668, 0.6089], ["O", 0.1362, 0.8564, 0.9622], ["Sr", 0.8051, 0.4482, 0.6412], ["O", 0.5196, 0.5135, 0.9622], ["O", 0.6441, 0.4499, 0.8701], ["O", 0.1342, 0.1679, 0.7736], ["Sr", 0.244, 0.1325, 0.6218], ["Sr", 0.3817, 0.7035, 0.7083], ["Be", 0.8131, 0.4896, 0.802], ["Sr", 0.2411, 0.2407, 0.8201], ["Be", 0.5295, 0.263, 0.9487], ["O", 0.7619, 0.8487, 0.7294], ["O", 0.4932, 0.5054, 0.6068], ["O", 0.9835, 0.6612, 0.6634], ["Be", 0.4297, 0.1283, 0.8303]]}, "structure_after_r2scan": {"lattice_angstrom": [[9.567, 5.524, 0.0], [-9.567, 5.524, 0.0], [0.0, 0.0, 49.116]], "sites_fractional": [["Ga", 0.9959, 0.4979, 0.5741], ["Ga", 0.1633, 0.8365, 0.5747], ["Ga", 0.9935, 0.998, 0.5727], ["Ga", 0.1712, 0.3332, 0.5703], ["Ga", 0.3303, 0.6656, 0.5727], ["Ga", 0.3419, 0.1702, 0.5629], ["Ga", 0.5038, 0.5065, 0.5695], ["Ga", 0.6736, 0.8383, 0.5737], ["Ga", 0.5023, 0.0052, 0.5652], ["Ga", 0.6522, 0.3198, 0.5739], ["Ga", 0.8255, 0.6557, 0.5719], ["Ga", 0.8328, 0.1648, 0.5699], ["N", 0.1655, 0.6699, 0.5601], ["N", 0.3316, 0.9975, 0.557], ["N", 0.1679, 0.1626, 0.5582], ["N", 0.3347, 0.5033, 0.5572], ["N", 0.5002, 0.8342, 0.56], ["N", 0.5023, 0.3412, 0.5564], ["N", 0.6677, 0.6718, 0.5578], ["N", 0.8335, 0.9996, 0.5568], ["N", 0.6684, 0.1678, 0.5564], ["N", 0.8246, 0.4875, 0.5592], ["N", 0.9946, 0.8295, 0.5598], ["N", 0.0036, 0.3338, 0.5589], ["Ga", 0.1659, 0.6668, 0.5199], ["Ga", 0.3314, 0.997, 0.5169], ["Ga", 0.1637, 0.1658, 0.5179], ["Ga", 0.3336, 0.5006, 0.5182], ["Ga", 0.5005, 0.8311, 0.5188], ["Ga", 0.5035, 0.3371, 0.5171], ["Ga", 0.668, 0.6684, 0.5186], ["Ga", 0.833, 0.9994, 0.5183], ["Ga", 0.6688, 0.169, 0.5174], ["Ga", 0.8326, 0.4982, 0.5196], ["Ga", 0.9988, 0.8326, 0.5197], ["Ga", 0.0003, 0.3344, 0.5191], ["N", 0.0, 0.5, 0.5053], ["N", 0.1667, 0.8333, 0.5053], ["N", 0.0, 0.0, 0.5053], ["N", 0.1667, 0.3333, 0.5053], ["N", 0.3333, 0.6667, 0.5053], ["N", 0.3333, 0.1667, 0.5053], ["N", 0.5, 0.5, 0.5053], ["N", 0.6667, 0.8333, 0.5053], ["N", 0.5, 0.0, 0.5053], ["N", 0.6667, 0.3333, 0.5053], ["N", 0.8333, 0.6667, 0.5053], ["N", 0.8333, 0.1667, 0.5053], ["Ga", 0.0, 0.5, 0.4655], ["Ga", 0.1667, 0.8333, 0.4655], ["Ga", 0.0, 0.0, 0.4655], ["Ga", 0.1667, 0.3333, 0.4655], ["Ga", 0.3333, 0.6667, 0.4655], ["Ga", 0.3333, 0.1667, 0.4655], ["Ga", 0.5, 0.5, 0.4655], ["Ga", 0.6667, 0.8333, 0.4655], ["Ga", 0.5, 0.0, 0.4655], ["Ga", 0.6667, 0.3333, 0.4655], ["Ga", 0.8333, 0.6667, 0.4655], ["Ga", 0.8333, 0.1667, 0.4655], ["N", 0.1667, 0.6667, 0.4525], ["N", 0.3333, 1.0, 0.4525], ["N", 0.1667, 0.1667, 0.4525], ["N", 0.3333, 0.5, 0.4525], ["N", 0.5, 0.8333, 0.4525], ["N", 0.5, 0.3333, 0.4525], ["N", 0.6667, 0.6667, 0.4525], ["N", 0.8333, 1.0, 0.4525], ["N", 0.6667, 0.1667, 0.4525], ["N", 0.8333, 0.5, 0.4525], ["N", 0.0, 0.8333, 0.4525], ["N", 1.0, 0.3333, 0.4525], ["Ga", 0.1667, 0.6667, 0.4126], ["Ga", 0.3333, 1.0, 0.4126], ["Ga", 0.1667, 0.1667, 0.4126], ["Ga", 0.3333, 0.5, 0.4126], ["Ga", 0.5, 0.8333, 0.4126], ["Ga", 0.5, 0.3333, 0.4126], ["Ga", 0.6667, 0.6667, 0.4126], ["Ga", 0.8333, 1.0, 0.4126], ["Ga", 0.6667, 0.1667, 0.4126], ["Ga", 0.8333, 0.5, 0.4126], ["Ga", 0.0, 0.8333, 0.4126], ["Ga", 1.0, 0.3333, 0.4126], ["N", 0.0, 0.5, 0.3996], ["N", 0.1667, 0.8333, 0.3996], ["N", 0.0, 0.0, 0.3996], ["N", 0.1667, 0.3333, 0.3996], ["N", 0.3333, 0.6667, 0.3996], ["N", 0.3333, 0.1667, 0.3996], ["N", 0.5, 0.5, 0.3996], ["N", 0.6667, 0.8333, 0.3996], ["N", 0.5, 0.0, 0.3996], ["N", 0.6667, 0.3333, 0.3996], ["N", 0.8333, 0.6667, 0.3996], ["N", 0.8333, 0.1667, 0.3996], ["Ga", 0.0, 0.5, 0.3597], ["Ga", 0.1667, 0.8333, 0.3597], ["Ga", 0.0, 0.0, 0.3597], ["Ga", 0.1667, 0.3333, 0.3597], ["Ga", 0.3333, 0.6667, 0.3597], ["Ga", 0.3333, 0.1667, 0.3597], ["Ga", 0.5, 0.5, 0.3597], ["Ga", 0.6667, 0.8333, 0.3597], ["Ga", 0.5, 0.0, 0.3597], ["Ga", 0.6667, 0.3333, 0.3597], ["Ga", 0.8333, 0.6667, 0.3597], ["Ga", 0.8333, 0.1667, 0.3597], ["N", 0.1667, 0.6667, 0.3467], ["N", 0.3333, 1.0, 0.3467], ["N", 0.1667, 0.1667, 0.3467], ["N", 0.3333, 0.5, 0.3467], ["N", 0.5, 0.8333, 0.3467], ["N", 0.5, 0.3333, 0.3467], ["N", 0.6667, 0.6667, 0.3467], ["N", 0.8333, 1.0, 0.3467], ["N", 0.6667, 0.1667, 0.3467], ["N", 0.8333, 0.5, 0.3467], ["N", 0.0, 0.8333, 0.3467], ["N", 1.0, 0.3333, 0.3467], ["H", 0.3333, 1.0, 0.3259], ["H", 0.1667, 0.1667, 0.3259], ["H", 0.3333, 0.5, 0.3259], ["H", 0.5, 0.8333, 0.3259], ["H", 0.6667, 0.6667, 0.3259], ["H", 0.6667, 0.1667, 0.3259], ["H", 0.8333, 0.5, 0.3259], ["H", 0.0, 0.8333, 0.3259], ["H", 1.0, 0.3333, 0.3259], ["Ga", 0.0043, 0.497, 0.9951], ["Ga", 0.1599, 0.8387, 0.9986], ["Ga", 0.9973, 0.9975, 0.0034], ["Ga", 0.1675, 0.3226, 0.9984], ["Ga", 0.3326, 0.668, 0.0073], ["Ga", 0.3437, 0.1707, 0.0022], ["Ga", 0.5022, 0.5017, 0.9995], ["Ga", 0.6704, 0.8297, 0.9996], ["Ga", 0.5034, 0.9985, 0.9992], ["Ga", 0.67, 0.3418, 0.9994], ["Ga", 0.8316, 0.6675, 0.0017], ["Ga", 0.8317, 0.165, 0.9983], ["N", 0.1652, 0.6701, 0.0116], ["N", 0.336, 0.9975, 0.0123], ["N", 0.1711, 0.163, 0.0139], ["N", 0.3298, 0.497, 0.0121], ["N", 0.5037, 0.8319, 0.0136], ["N", 0.5045, 0.3394, 0.0145], ["N", 0.6639, 0.666, 0.0146], ["N", 0.8297, 0.0007, 0.0141], ["N", 0.667, 0.1706, 0.012], ["N", 0.8414, 0.5025, 0.0122], ["N", 0.9974, 0.831, 0.0151], ["N", 0.0028, 0.3298, 0.0109], ["Ga", 0.1631, 0.6668, 0.0525], ["Ga", 0.3336, 0.9991, 0.0523], ["Ga", 0.1673, 0.1664, 0.0532], ["Ga", 0.333, 0.4973, 0.053], ["Ga", 0.5029, 0.8352, 0.0535], ["Ga", 0.5015, 0.3346, 0.0533], ["Ga", 0.6664, 0.667, 0.0533], ["Ga", 0.8323, 0.0005, 0.053], ["Ga", 0.6672, 0.1679, 0.052], ["Ga", 0.8346, 0.5001, 0.0519], ["Ga", 0.9995, 0.8326, 0.0537], ["Ga", 0.9999, 0.3327, 0.0513], ["N", 0.0, 0.5, 0.0659], ["N", 0.1667, 0.8333, 0.0659], ["N", 0.0, 0.0, 0.0659], ["N", 0.1667, 0.3333, 0.0659], ["N", 0.3333, 0.6667, 0.0659], ["N", 0.3333, 0.1667, 0.0659], ["N", 0.5, 0.5, 0.0659], ["N", 0.6667, 0.8333, 0.0659], ["N", 0.5, 0.0, 0.0659], ["N", 0.6667, 0.3333, 0.0659], ["N", 0.8333, 0.6667, 0.0659], ["N", 0.8333, 0.1667, 0.0659], ["Ga", 0.0, 0.5, 0.1058], ["Ga", 0.1667, 0.8333, 0.1058], ["Ga", 0.0, 0.0, 0.1058], ["Ga", 0.1667, 0.3333, 0.1058], ["Ga", 0.3333, 0.6667, 0.1058], ["Ga", 0.3333, 0.1667, 0.1058], ["Ga", 0.5, 0.5, 0.1058], ["Ga", 0.6667, 0.8333, 0.1058], ["Ga", 0.5, 0.0, 0.1058], ["Ga", 0.6667, 0.3333, 0.1058], ["Ga", 0.8333, 0.6667, 0.1058], ["Ga", 0.8333, 0.1667, 0.1058], ["N", 0.1667, 0.6667, 0.1188], ["N", 0.3333, 1.0, 0.1188], ["N", 0.1667, 0.1667, 0.1188], ["N", 0.3333, 0.5, 0.1188], ["N", 0.5, 0.8333, 0.1188], ["N", 0.5, 0.3333, 0.1188], ["N", 0.6667, 0.6667, 0.1188], ["N", 0.8333, 1.0, 0.1188], ["N", 0.6667, 0.1667, 0.1188], ["N", 0.8333, 0.5, 0.1188], ["N", 0.0, 0.8333, 0.1188], ["N", 1.0, 0.3333, 0.1188], ["Ga", 0.1667, 0.6667, 0.1586], ["Ga", 0.3333, 1.0, 0.1586], ["Ga", 0.1667, 0.1667, 0.1586], ["Ga", 0.3333, 0.5, 0.1586], ["Ga", 0.5, 0.8333, 0.1586], ["Ga", 0.5, 0.3333, 0.1586], ["Ga", 0.6667, 0.6667, 0.1586], ["Ga", 0.8333, 1.0, 0.1586], ["Ga", 0.6667, 0.1667, 0.1586], ["Ga", 0.8333, 0.5, 0.1586], ["Ga", 0.0, 0.8333, 0.1586], ["Ga", 1.0, 0.3333, 0.1586], ["N", 0.0, 0.5, 0.1717], ["N", 0.1667, 0.8333, 0.1717], ["N", 0.0, 0.0, 0.1717], ["N", 0.1667, 0.3333, 0.1717], ["N", 0.3333, 0.6667, 0.1717], ["N", 0.3333, 0.1667, 0.1717], ["N", 0.5, 0.5, 0.1717], ["N", 0.6667, 0.8333, 0.1717], ["N", 0.5, 0.0, 0.1717], ["N", 0.6667, 0.3333, 0.1717], ["N", 0.8333, 0.6667, 0.1717], ["N", 0.8333, 0.1667, 0.1717], ["Ga", 0.0, 0.5, 0.2115], ["Ga", 0.1667, 0.8333, 0.2115], ["Ga", 0.0, 0.0, 0.2115], ["Ga", 0.1667, 0.3333, 0.2115], ["Ga", 0.3333, 0.6667, 0.2115], ["Ga", 0.3333, 0.1667, 0.2115], ["Ga", 0.5, 0.5, 0.2115], ["Ga", 0.6667, 0.8333, 0.2115], ["Ga", 0.5, 0.0, 0.2115], ["Ga", 0.6667, 0.3333, 0.2115], ["Ga", 0.8333, 0.6667, 0.2115], ["Ga", 0.8333, 0.1667, 0.2115], ["N", 0.1667, 0.6667, 0.2245], ["N", 0.3333, 1.0, 0.2245], ["N", 0.1667, 0.1667, 0.2245], ["N", 0.3333, 0.5, 0.2245], ["N", 0.5, 0.8333, 0.2245], ["N", 0.5, 0.3333, 0.2245], ["N", 0.6667, 0.6667, 0.2245], ["N", 0.8333, 1.0, 0.2245], ["N", 0.6667, 0.1667, 0.2245], ["N", 0.8333, 0.5, 0.2245], ["N", 0.0, 0.8333, 0.2245], ["N", 1.0, 0.3333, 0.2245], ["H", 0.3333, 1.0, 0.2453], ["H", 0.1667, 0.1667, 0.2453], ["H", 0.3333, 0.5, 0.2453], ["H", 0.5, 0.8333, 0.2453], ["H", 0.6667, 0.6667, 0.2453], ["H", 0.6667, 0.1667, 0.2453], ["H", 0.8333, 0.5, 0.2453], ["H", 0.0, 0.8333, 0.2453], ["H", 1.0, 0.3333, 0.2453], ["Sr", 0.6507, 0.1477, 0.8055], ["O", 0.9937, 0.9636, 0.7383], ["Be", 0.7606, 0.5728, 0.8538], ["O", 0.2702, 0.1498, 0.7358], ["Sr", 0.1877, 0.3669, 0.6915], ["Sr", 0.5276, 0.7231, 0.6464], ["O", 0.0761, 0.4716, 0.6678], ["Sr", 0.0523, 0.6084, 0.7066], ["O", 0.3677, 0.7222, 0.7624], ["Sr", 0.1317, 0.6088, 0.8837], ["O", 0.8005, 0.134, 0.9608], ["Sr", 0.9036, 0.8171, 0.6404], ["O", 0.8285, 0.3782, 0.7877], ["O", 0.9711, 0.9762, 0.9673], ["O", 0.1601, 0.4064, 0.8546], ["Be", 0.2728, 0.4597, 0.8782], ["Sr", 0.6062, 0.0895, 0.6369], ["O", 0.8412, 0.0587, 0.651], ["O", 0.7031, 0.8626, 0.6104], ["O", 0.8447, 0.0846, 0.7901], ["O", 0.2174, 0.3276, 0.897], ["O", 0.372, 0.6055, 0.8898], ["Sr", 0.9608, 0.2867, 0.7578], ["O", 0.5235, 0.2088, 0.921], ["Be", 0.669, 0.9841, 0.9587], ["O", 0.7157, 0.9716, 0.8783], ["O", 0.6591, 0.2602, 0.6712], ["O", 0.389, 0.0523, 0.8039], ["Sr", 0.6673, 0.7325, 0.8949], ["O", 0.9455, 0.6364, 0.7971], ["Be", 0.6414, 0.5595, 0.6224], ["Sr", 0.3517, 0.9879, 0.7549], ["Sr", 0.4044, 0.2548, 0.885], ["Sr", 0.3243, 0.505, 0.9356], ["O", 0.3385, 0.6319, 0.6097], ["O", 0.4742, 0.32, 0.8277], ["Be", 0.2505, 0.1909, 0.9517], ["O", 0.3785, 0.1928, 0.9649], ["O", 0.2205, 0.3468, 0.6069], ["Sr", 0.0599, 0.929, 0.8824], ["O", 0.6041, 0.0997, 0.7489], ["O", 0.2427, 0.8363, 0.7158], ["O", 0.1059, 0.5281, 0.7802], ["O", 0.1944, 0.4932, 0.7323], ["Be", 0.872, 0.9591, 0.7193], ["Sr", 0.1456, 0.8649, 0.8179], ["O", 0.5575, 0.1797, 0.8497], ["O", 0.0245, 0.4963, 0.9586], ["O", 0.9089, 0.5521, 0.7449], ["O", 0.2402, 0.1879, 0.6669], ["O", 0.662, 0.377, 0.9628], ["O", 0.6761, 0.5484, 0.9209], ["O", 0.1775, 0.0791, 0.9297], ["Sr", 0.3517, 0.6497, 0.8115], ["O", 0.9814, 0.9433, 0.7998], ["Be", 0.072, 0.2706, 0.8757], ["O", 0.8068, 0.1428, 0.606], ["O", 0.1934, 0.2891, 0.962], ["O", 0.6545, 0.5, 0.7889], ["O", 0.9317, 0.2448, 0.8932], ["Sr", 0.6207, 0.9008, 0.7688], ["O", 0.1852, 0.8843, 0.6103], ["Sr", 0.962, 0.657, 0.9345], ["Be", 0.1254, 0.0981, 0.7489], ["Sr", 0.8006, 0.9169, 0.8325], ["Sr", 0.0002, 0.478, 0.8266], ["Sr", 0.0127, 0.3023, 0.6329], ["Sr", 0.4886, 0.3434, 0.6799], ["O", 0.7685, 0.4642, 0.8341], ["O", 0.8238, 0.7302, 0.8588], ["Be", 0.7246, 0.4944, 0.8972], ["Sr", 0.1793, 0.6936, 0.6398], ["Sr", 0.9948, 0.1479, 0.9314], ["O", 0.9873, 0.032, 0.6091], ["O", 0.5223, 0.9671, 0.963], ["O", 0.6921, 0.8548, 0.9612], ["O", 0.7817, 0.6122, 0.6075], ["O", 0.8863, 0.8993, 0.6864], ["O", 0.266, 0.0761, 0.85], ["O", 0.5659, 0.8773, 0.8192], ["O", 0.9953, 0.4943, 0.6106], ["O", 0.9069, 0.1184, 0.706], ["O", 0.7986, 0.6805, 0.9656], ["Be", 0.9704, 0.0611, 0.7855], ["O", 0.4232, 0.5662, 0.6847], ["Be", 0.9608, 0.5383, 0.7745], ["Sr", 0.34, 0.9711, 0.9343], ["O", 0.9924, 0.1123, 0.8621], ["Be", 0.8298, 0.0193, 0.6193], ["Be", 0.6586, 0.5427, 0.9519], ["O", 0.5037, 0.8958, 0.6695], ["Be", 0.8598, 0.1022, 0.8775], ["O", 0.9127, 0.8626, 0.9248], ["Be", 0.6134, 0.348, 0.8454], ["Be", 0.5134, 0.4355, 0.8052], ["Be", 0.8324, 0.837, 0.9538], ["Be", 0.3463, 0.4948, 0.6099], ["O", 0.5629, 0.4512, 0.7231], ["Sr", 0.6714, 0.361, 0.7498], ["O", 0.8661, 0.4995, 0.8965], ["O", 0.6599, 0.5732, 0.6529], ["Sr", 0.1395, 0.9706, 0.698], ["O", 0.1742, 0.8132, 0.9035], ["Sr", 0.4762, 0.9278, 0.859], ["Sr", 0.7781, 0.2899, 0.9236], ["O", 0.3909, 0.4589, 0.7982], ["Sr", 0.6693, 0.0857, 0.7013], ["Sr", 0.3606, 0.3996, 0.7512], ["Sr", 0.6748, 0.6654, 0.7005], ["Be", 0.0617, 0.9439, 0.9463], ["Be", 0.2224, 0.5874, 0.758], ["O", 0.2073, 0.7092, 0.8407], ["Sr", 0.8632, 0.7435, 0.7658], ["Be", 0.8859, 0.0343, 0.6788], ["O", 0.546, 0.2223, 0.6034], ["O", 0.1328, 0.8608, 0.9625], ["Sr", 0.8339, 0.4783, 0.648], ["O", 0.5109, 0.5173, 0.9627], ["O", 0.6284, 0.4582, 0.8715], ["O", 0.107, 0.1872, 0.7719], ["Sr", 0.2437, 0.1364, 0.6228], ["Sr", 0.3972, 0.7399, 0.7113], ["Be", 0.7869, 0.5003, 0.8026], ["Sr", 0.2091, 0.2382, 0.8222], ["Be", 0.5235, 0.2683, 0.9486], ["O", 0.7136, 0.8547, 0.7299], ["O", 0.4972, 0.5132, 0.6078], ["O", 0.001, 0.7063, 0.6659], ["Be", 0.4108, 0.143, 0.8312]]}, "definitions": "The barrier for holes is the channel's valence edge less the insulator's, and that for electrons is the insulator's conduction edge less the channel's. By our own rule, the glass's valence edge passes over one filled level for every 20 anions, which in oxides usually puts it 0.2 to 0.7 eV under the highest, and with nitrogen can put it further. Its conduction edge passes over up to as many empty levels that are spread over fewer than ten atoms.", "notes_on_the_results": {"known_limit": "Against 12 measured cases on GaN and SiC, ten of this method's conduction edges were within about 0.8 eV, as often high as low. MgO's was about 3 eV too low, and that of an oxide of Al and Ti 1.5 eV too high. So a change in the barrier for electrons between insulators was no better than predicting none. "}, "run_times": ["r²SCAN and HSE06 on the channel's crystal (4 atoms): 11 s on 16 vCPUs (Intel Xeon).", "melt, quench and vibrations of the glass with PET-MAD, 6 runs (116 atoms): 2,767 to 3,716 s each on 4 vCPUs (AMD EPYC).", "r²SCAN relaxation of the glass in the DFT code, 6 runs (116 atoms): 220 to 583 s each on 16 vCPUs (AMD EPYC, Intel Xeon).", "levels of the glass in the DFT code, once with HSE06 and twice with dielectric-dependent PBE0, 6 runs (116 atoms): 228 to 408 s each on 16 vCPUs (AMD EPYC, Intel Xeon).", "melt and quench of the insulator on the channel with PET-MAD, 10 runs (297 atoms): 1,052 to 1,552 s each on 16 vCPUs (AMD EPYC, Intel Xeon).", "r²SCAN relaxation of the stack in the DFT code, 10 runs (387 atoms): 393 to 773 s each on 16 vCPUs (AMD EPYC, Intel Xeon)."]}